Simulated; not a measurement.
{"formula": "MnNi14Ir", "space_group": "Amm2", "property": "electric field gradients and quadrupole couplings", "method": {"name": "r²SCAN", "program": "our DFT code", "known_error": "These runs use our DFT code's usual PAW data, as the ground state did."}, "notes": ["The gradients are for atoms at rest. Vzz is the tensor's principal value of largest size. A coupling is the size of eQVzz/h, for the isotope's tabulated quadrupole moment Q (Stone, IAEA, INDC(NDS)-0833, 2021). A site's number counts its element's sites in the structure's order.", "Spin–orbit coupling is left out, which can move the gradients at and beside Ir. In our tests it moved some heavy elements' by next to nothing, and Bi's in Bi₂Se₃ by over half.", "The gradients are those of the magnetic state, whose order, uneven filling of the orbitals or slight distortion can give a site a gradient or an asymmetry that the structure's symmetry forbids. Where it makes a site's atoms differ, the largest is given. An NQR line leaves out the hyperfine field of that order, which would split it.", "The remaining notes are on the crystal's structure and ground state.", "r²SCAN can give a metal moments that are too large, or that the real one lacks, and can choose the wrong order."], "caution": "Some of these results are doubtful; see the notes after them.", "structure": {"cell": {"a": 8.157, "b": 4.998, "c": 8.642}, "sites": [["Mn", "2a", 0, 0, 0], ["Ni", "2b", 0.5, 0, 0.1664], ["Ni", "2b", 0.5, 0, 0.6658], ["Ni", "4c", 0.2527, 0, 0.3317], ["Ni", "4c", 0.2539, 0, 0.8331], ["Ni", "4d", 0, 0.2499, 0.7488], ["Ni", "4e", 0.5, 0.2517, 0.9148], ["Ni", "8f", 0.2557, 0.2484, 0.0835], ["Ir", "2a", 0, 0, 0.4982]], "relaxed_in": "r²SCAN", "starting_structure": "a calculated one from the Alexandria database"}, "values": {"sites": {"Mn": {"Vzz_1e21_V_per_m2": -1.9, "asymmetry": 0.56, "isotope": "55Mn", "quadrupole_coupling_size_MHz": 15.2, "highest_NQR_line_MHz": 4.32}, "Ni1": {"Vzz_1e21_V_per_m2": -1.94, "asymmetry": 0.27, "isotope": "61Ni", "quadrupole_coupling_size_MHz": 7.6, "highest_NQR_line_MHz": 3.84}, "Ni2": {"Vzz_1e21_V_per_m2": 2.25, "asymmetry": 0.14, "isotope": "61Ni", "quadrupole_coupling_size_MHz": 8.81, "highest_NQR_line_MHz": 4.42}, "Ni3": {"Vzz_1e21_V_per_m2": -1.7, "asymmetry": 0.85, "isotope": "61Ni", "quadrupole_coupling_size_MHz": 6.66, "highest_NQR_line_MHz": 3.71}, "Ni4": {"Vzz_1e21_V_per_m2": 2.74, "asymmetry": 0.44, "isotope": "61Ni", "quadrupole_coupling_size_MHz": 10.7, "highest_NQR_line_MHz": 5.53}, "Ni5": {"Vzz_1e21_V_per_m2": -0.96, "asymmetry": 0.37, "isotope": "61Ni", "quadrupole_coupling_size_MHz": 3.76, "highest_NQR_line_MHz": 1.92}, "Ni6": {"Vzz_1e21_V_per_m2": 0.37, "asymmetry": 0.76, "isotope": "61Ni", "quadrupole_coupling_size_MHz": 1.45, "highest_NQR_line_MHz": 0.791}, "Ni7": {"Vzz_1e21_V_per_m2": -1.93, "asymmetry": 0.66, "isotope": "61Ni", "quadrupole_coupling_size_MHz": 7.54, "highest_NQR_line_MHz": 4.04}, "Ir": {"Vzz_1e21_V_per_m2": 1.55, "asymmetry": 0.3, "Vzz_axis": "along a", "isotope": "191Ir", "quadrupole_coupling_size_MHz": 30.7, "highest_NQR_line_MHz": 15.6}}}, "ground_state": {"method": "r²SCAN", "program": "our DFT code", "energy_above_hull_meV_per_atom": 40, "magnetic_order": "ferromagnetic"}, "notes_on_the_results": {"notes": ["At Ir, a coarser mesh of k-points changes the gradient by 22%.", "By Löwdin's projections in our DFT code, Ir's d orbitals hold 8.15 electrons, and dxy + dx²−y² − (dxz + dyz)/2 − dz² is +0.03, with z along the axis of Vzz. These counts move charge from anions to cations, so they compare only between sites with like neighbours, and to about 0.03 electron. A positive imbalance makes Vzz more positive, but uneven p orbitals, which aren't counted, often outweigh it.", "The gradient at Ir is less sure than the known error says.", "The gradient at Ni1, Ni2, Ni3, Ni4, Ni5, Ni6 and Ni7 is less sure than the known error says. In our repeats of gradients over 0.3 × 10²¹ V/m² that passed our other checks, our DFT code's and VASP's sizes differed by over a quarter at 17 of 48 sites of Ni, against 4% of the sites of most other elements.", "At Mn, Ni1, Ni2, Ni3, Ni4, Ni5, Ni6 and Ni7, a coarser mesh of k-points may change the gradient by up to a quarter, or by 0.04 × 10²¹ V/m² where it is small.", "Where the asymmetry is near 1, Vzz's sign and axis say little."]}, "run_times": {"this_property": ["Our DFT code, r²SCAN single point with electric field gradients (16 atoms, 1,024 k-points, spin-polarised): 9.7 min on 16 vCPUs (Intel Xeon).", "Our DFT code, r²SCAN single point with electric field gradients on a coarser k-mesh as a check (16 atoms, 480 k-points, spin-polarised): 2.9 min on 16 vCPUs (Intel Xeon).", "Our DFT code, r²SCAN single point (16 atoms, 1,200 k-points, spin-polarised): 7.4 min on 16 vCPUs (Intel Xeon).", "Together these used 5.3 vCPU-hours."]}}